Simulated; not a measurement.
{"series": "Crystals in Pnma with 4 Rh, 4 Ta and 4 X in the primitive cell: Hall coefficients", "what_changes": "the element X, and at times its site or the structure's type", "about": "These values are gathered from the members' own records, and the series may have further members that aren't given here. A pair of members is compared in the methods that have both. The methods disagree on it if two put it in opposite orders, each by more than any stated margin, and it's otherwise too close to tell if one is within that margin. Signs are counted likewise. A percentage is null where the mean size is within the margin. Agreement between methods doesn't show that they're right.", "quantities": [{"quantity": "the mean weak-field Hall coefficient at 295 K, for equal mean free paths, in 1e-10 m³/C", "methods_and_checks": ["Plane-wave PAW DFT, on perfect crystals at zero pressure, some of which may really be disordered, or stable only at another pressure or temperature. The main method is r²SCAN. Every method takes the main one's 0 K lattice. The transport is semiclassical, and the scattering isn't calculated: all states are assumed to have equal paths. The mean is a third of the Hall tensor's trace, and is negative for electrons. Our Hall coefficients missed their lab check, which was fixed beforehand for equal paths. In 15 nonmagnetic compounds at room temperature, two of them silicides and none an aluminide, the main method's differed from the measured ones by a median 59%, with one sign wrong, and 5 of 14 elements' signs were wrong too. For equal times the compounds' differed by 57%, with no sign wrong. With the phonons' own scattering they differed by 39%, with no sign wrong, in the 14 that gave a value. Most of the measurements are of films or were read off figures, and three doubtful ones were left out. Other studies of three of our worst misses, which we looked for only afterwards, differ from those used by up to tenfold and lie nearer to ours, so these figures may overstate our errors up to twofold."], "members": [{"member": "TaRhSi (Pnma)", "note": "The mean Hall coefficient's sign depends on the scattering: r²SCAN's for equal paths is the opposite of that for equal times, and so may be wrong. In r²SCAN its bands' parts of the mean Hall coefficient for equal paths nearly cancel, so unequal scattering could change even its sign.", "r²SCAN": 6.33, "PBEsol": 6.16, "LAK": 6.59, "HSE06": 6.05, "r²SCAN with spin–orbit coupling": 6.9}, {"member": "TaRhP (Pnma)", "note": "In HSE06 the program warned of a possible lower state, with a gap or unpaired spins, though true metals can get that warning too. None was searched for.", "r²SCAN": -3.03, "PBEsol": -2.96, "LAK": -3.1, "HSE06": -3.43, "r²SCAN with spin–orbit coupling": -3.2}, {"member": "TaRhGe (Pnma)", "note": "The mean Hall coefficient's sign depends on the scattering: r²SCAN's for equal paths is the opposite of that for equal times, and so may be wrong. In r²SCAN its bands' parts of the mean Hall coefficient for equal paths nearly cancel, so unequal scattering could change even its sign.", "r²SCAN": 13.8, "PBEsol": 12.1, "LAK": 15.2, "HSE06": 16.2, "r²SCAN with spin–orbit coupling": 13.0}], "agreement": {"margin": 0.05, "all methods": {"on_each_member's_sign": {"agree": 3, "disagree": 0}, "on_each_pair's_order": {"agree": 3, "disagree": 0}}, "PBEsol against r²SCAN": {"on_each_member's_sign": {"agree": 3, "disagree": 0}, "on_each_pair's_order": {"agree": 3, "disagree": 0}, "mean_difference": -0.6, "mean_absolute_difference_as_percent_of_the_mean_size": 8.4, "mean_absolute_difference_in_changes_between_members_as_percent_of_their_mean_size": 10.5}, "LAK against r²SCAN": {"on_each_member's_sign": {"agree": 3, "disagree": 0}, "on_each_pair's_order": {"agree": 3, "disagree": 0}, "mean_difference": 0.53, "mean_absolute_difference_as_percent_of_the_mean_size": 7.5, "mean_absolute_difference_in_changes_between_members_as_percent_of_their_mean_size": 8.7}, "HSE06 against r²SCAN": {"on_each_member's_sign": {"agree": 3, "disagree": 0}, "on_each_pair's_order": {"agree": 3, "disagree": 0}, "mean_difference": 0.573, "mean_absolute_difference_as_percent_of_the_mean_size": 13.3, "mean_absolute_difference_in_changes_between_members_as_percent_of_their_mean_size": 16.6}, "r²SCAN with spin–orbit coupling against r²SCAN": {"on_each_member's_sign": {"agree": 3, "disagree": 0}, "on_each_pair's_order": {"agree": 3, "disagree": 0}, "mean_difference": -0.133, "mean_absolute_difference_as_percent_of_the_mean_size": 6.6, "mean_absolute_difference_in_changes_between_members_as_percent_of_their_mean_size": 8.1}}}, {"quantity": "the mean weak-field Hall coefficient at 295 K, for equal relaxation times, in 1e-10 m³/C", "methods_and_checks": ["Plane-wave PAW DFT, on perfect crystals at zero pressure, some of which may really be disordered, or stable only at another pressure or temperature. The main method is r²SCAN. Every method takes the main one's 0 K lattice. The transport is semiclassical, and the scattering isn't calculated: all states are assumed to have equal times. The mean is a third of the Hall tensor's trace, and is negative for electrons. Our Hall coefficients missed their lab check, which was fixed beforehand for equal paths. In 15 nonmagnetic compounds at room temperature, two of them silicides and none an aluminide, the main method's differed from the measured ones by a median 59%, with one sign wrong, and 5 of 14 elements' signs were wrong too. For equal times the compounds' differed by 57%, with no sign wrong. With the phonons' own scattering they differed by 39%, with no sign wrong, in the 14 that gave a value. Most of the measurements are of films or were read off figures, and three doubtful ones were left out. Other studies of three of our worst misses, which we looked for only afterwards, differ from those used by up to tenfold and lie nearer to ours, so these figures may overstate our errors up to twofold."], "members": [{"member": "TaRhSi (Pnma)", "note": "The mean Hall coefficient's sign depends on the scattering: r²SCAN's for equal paths is the opposite of that for equal times, and so may be wrong. In r²SCAN its bands' parts of the mean Hall coefficient for equal paths nearly cancel, so unequal scattering could change even its sign.", "r²SCAN": -9.47, "PBEsol": -6.94, "LAK": -11.6, "HSE06": -14.6, "r²SCAN with spin–orbit coupling": -11.5}, {"member": "TaRhP (Pnma)", "note": "In HSE06 the program warned of a possible lower state, with a gap or unpaired spins, though true metals can get that warning too. None was searched for.", "r²SCAN": -1.65, "PBEsol": -1.75, "LAK": -1.7, "HSE06": -1.61, "r²SCAN with spin–orbit coupling": -1.31}, {"member": "TaRhGe (Pnma)", "note": "The mean Hall coefficient's sign depends on the scattering: r²SCAN's for equal paths is the opposite of that for equal times, and so may be wrong. In r²SCAN its bands' parts of the mean Hall coefficient for equal paths nearly cancel, so unequal scattering could change even its sign.", "r²SCAN": -16.3, "PBEsol": -12.9, "LAK": -18.0, "HSE06": -21.2, "r²SCAN with spin–orbit coupling": -18.8}], "agreement": {"margin": 0.05, "all methods": {"on_each_member's_sign": {"agree": 3, "disagree": 0}, "on_each_pair's_order": {"agree": 3, "disagree": 0}}, "PBEsol against r²SCAN": {"on_each_member's_sign": {"agree": 3, "disagree": 0}, "on_each_pair's_order": {"agree": 3, "disagree": 0}, "mean_difference": 1.94, "mean_absolute_difference_as_percent_of_the_mean_size": 22.0, "mean_absolute_difference_in_changes_between_members_as_percent_of_their_mean_size": 23.9}, "LAK against r²SCAN": {"on_each_member's_sign": {"agree": 3, "disagree": 0}, "on_each_pair's_order": {"agree": 3, "disagree": 0}, "mean_difference": -1.29, "mean_absolute_difference_as_percent_of_the_mean_size": 14.2, "mean_absolute_difference_in_changes_between_members_as_percent_of_their_mean_size": 14.2}, "HSE06 against r²SCAN": {"on_each_member's_sign": {"agree": 3, "disagree": 0}, "on_each_pair's_order": {"agree": 3, "disagree": 0}, "mean_difference": -3.33, "mean_absolute_difference_as_percent_of_the_mean_size": 36.7, "mean_absolute_difference_in_changes_between_members_as_percent_of_their_mean_size": 35.3}, "r²SCAN with spin–orbit coupling against r²SCAN": {"on_each_member's_sign": {"agree": 3, "disagree": 0}, "on_each_pair's_order": {"agree": 3, "disagree": 0}, "mean_difference": -1.4, "mean_absolute_difference_as_percent_of_the_mean_size": 17.8, "mean_absolute_difference_in_changes_between_members_as_percent_of_their_mean_size": 19.4}}}, {"quantity": "the transverse magnetoresistance at 295 K, in 10 T and for a path of 10 nm, in %", "methods_and_checks": ["Plane-wave PAW DFT, on perfect crystals at zero pressure, some of which may really be disordered, or stable only at another pressure or temperature. The main method is r²SCAN. Every method takes the main one's 0 K lattice. The transport is semiclassical, and the scattering isn't calculated: all states are assumed to have equal paths. It's a mean over three axes at right angles, and has no lab check."], "members": [{"member": "TaRhSi (Pnma)", "r²SCAN": 2.7, "PBEsol": 2.6, "LAK": 2.6, "HSE06": 2.5, "r²SCAN with spin–orbit coupling": 2.7}, {"member": "TaRhP (Pnma)", "note": "In HSE06 the program warned of a possible lower state, with a gap or unpaired spins, though true metals can get that warning too. None was searched for.", "r²SCAN": 2.2, "PBEsol": 2.2, "LAK": 2.2, "HSE06": 2.2, "r²SCAN with spin–orbit coupling": 3.2}, {"member": "TaRhGe (Pnma)", "r²SCAN": 3.3, "PBEsol": 3.2, "LAK": 3.3, "HSE06": 3.3, "r²SCAN with spin–orbit coupling": 3.5}], "agreement": {"margin": 0.01, "all methods": {"on_each_member's_sign": {"agree": 3, "disagree": 0}, "on_each_pair's_order": {"agree": 2, "disagree": 1}}, "PBEsol against r²SCAN": {"on_each_member's_sign": {"agree": 3, "disagree": 0}, "on_each_pair's_order": {"agree": 3, "disagree": 0}, "mean_difference": -0.0667, "mean_absolute_difference_as_percent_of_the_mean_size": 2.4, "mean_absolute_difference_in_changes_between_members_as_percent_of_their_mean_size": 9.1}, "LAK against r²SCAN": {"on_each_member's_sign": {"agree": 3, "disagree": 0}, "on_each_pair's_order": {"agree": 3, "disagree": 0}, "mean_difference": -0.0333, "mean_absolute_difference_as_percent_of_the_mean_size": 1.2, "mean_absolute_difference_in_changes_between_members_as_percent_of_their_mean_size": 9.1}, "HSE06 against r²SCAN": {"on_each_member's_sign": {"agree": 3, "disagree": 0}, "on_each_pair's_order": {"agree": 3, "disagree": 0}, "mean_difference": -0.0667, "mean_absolute_difference_as_percent_of_the_mean_size": 2.4, "mean_absolute_difference_in_changes_between_members_as_percent_of_their_mean_size": 18.2}, "r²SCAN with spin–orbit coupling against r²SCAN": {"on_each_member's_sign": {"agree": 3, "disagree": 0}, "on_each_pair's_order": {"agree": 2, "disagree": 1}, "mean_difference": 0.4, "mean_absolute_difference_as_percent_of_the_mean_size": 14.6, "mean_absolute_difference_in_changes_between_members_as_percent_of_their_mean_size": 90.9}}}]}